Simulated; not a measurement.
{"formula": "Ta2Ru3Sn2", "space_group": "R3m", "property": "phonon spectrum", "method": {"name": "harmonic phonons by finite displacements in r²SCAN", "program": "The DFT code for the forces and phonopy 4.13 for the interpolation, with our own scripts for the force constants and sums", "known_error": "In our tests of r²SCAN on insulators without moments, the highest optical frequency at Γ, without any longitudinal shift, was typically 1.3% from the measured one (91 crystals) and the entropy at 298 K 1.2% (62), with nine in ten within about 6 and 4%, but one soft polar mode was 30% too low."}, "notes": ["The force constants are from frozen waves at 4 distinct wavevectors, on a superlattice that is at least 8 Å across.", "The LO–TO splitting is from Born charges and ε∞ found by perturbation theory with r²SCAN.", "The optical frequencies at Γ are without the shift of the longitudinal modes.", "On a superlattice under 10 Å across the displacements may be off by 5% or more, since it has few of the long waves on which they rest.", "The sums over the modes are given whether or not the crystal survives to each temperature, and leave out anharmonicity and thermal expansion.", "An instability between the calculated wavevectors could be missed, as could a weak one to a uniform strain.", "The Debye temperature is that of a Debye spectrum with the same mean frequency, and can lie far from the usual one, which rests on the sound waves.", "The dispersion's lines are in the reciprocal axes of the conventional cell, and run from Γ up to the wave that doubles the primitive cell. A point with * is interpolated, which is least sure for the lowest branches, and can make a real mode imaginary. At ζ = 0 the longitudinal modes have their shift for that direction. On a superlattice under 10 Å across, a low mode with * can be off by half or more, as one was in our test of HfVGe.", "Wavevectors q are in the reciprocal axes of the conventional cell.", "The values leave out spin–orbit coupling.", "The remaining notes are on the crystal's structure and ground state.", "In an intermetallic compound, boride, carbide or silicide of a transition metal, the gap in r²SCAN can be too wide as well as too narrow."], "values": {"has_imaginary_modes": false, "highest_frequency_cm-1": 279, "optical_frequencies_at_gamma_cm-1": [111, 111, 130, 130, 145, 153, 153, 157, 170, 186, 186, 201, 219, 219, 234, 237, 237, 240], "highest_longitudinal_frequency_at_gamma_cm-1": 279, "frequencies_at_zone_boundary_cm-1": {"q = (0, 0, 3/2)": [58, 58, 71, 71, 107, 121, 143, 143, 149, 155, 155, 170, 185, 185, 221, 221, 229, 236, 236, 237, 274], "q = (0, 1/2, 1)": [93, 101, 107, 115, 118, 126, 136, 147, 155, 158, 167, 173, 177, 182, 204, 206, 220, 235, 240, 248, 249], "q = (1/2, 0, 1/2)": [95, 96, 97, 118, 123, 125, 126, 153, 153, 162, 169, 172, 183, 190, 200, 205, 214, 232, 241, 248, 251]}, "dispersion_cm-1": {"(ζ, 0, 0)": {"ζ = 0": [0, 0, 0, 111, 112, 130, 134, 145, 153, 157, 162, 170, 186, 199, 201, 219, 228, 234, 237, 240, 276], "ζ = 3/8*": [81, 88, 104, 116, 116, 124, 138, 147, 153, 157, 173, 174, 174, 189, 205, 209, 219, 227, 245, 247, 252], "ζ = 3/4*": [73, 75, 95, 103, 124, 128, 136, 144, 150, 155, 163, 168, 183, 187, 194, 210, 225, 231, 243, 245, 269], "ζ = 9/8*": [56, 58, 85, 89, 96, 133, 140, 145, 147, 154, 158, 168, 185, 188, 213, 216, 221, 231, 239, 251, 271], "ζ = 3/2": [93, 101, 107, 115, 118, 126, 136, 147, 155, 158, 167, 173, 177, 182, 204, 206, 220, 235, 240, 248, 249]}, "(ζ, ζ, 0)": {"ζ = 0": [0, 0, 0, 111, 112, 130, 134, 145, 153, 157, 162, 170, 186, 199, 201, 219, 228, 234, 237, 240, 276], "ζ = 1/6*": [62, 79, 102, 109, 123, 127, 133, 138, 150, 159, 169, 173, 186, 190, 200, 215, 224, 224, 238, 249, 259], "ζ = 1/4*": [81, 103, 107, 111, 122, 134, 138, 144, 162, 165, 167, 169, 180, 188, 202, 215, 216, 222, 239, 241, 253], "ζ = 1/3*": [86, 109, 112, 114, 127, 132, 134, 147, 164, 166, 167, 175, 179, 191, 203, 209, 212, 221, 230, 245, 253], "ζ = 1/2": [93, 101, 107, 115, 118, 126, 136, 147, 155, 158, 167, 173, 177, 182, 204, 206, 220, 235, 240, 248, 249]}, "(0, 0, ζ)": {"ζ = 0": [0, 0, 0, 111, 111, 130, 130, 147, 153, 153, 161, 184, 186, 186, 210, 219, 219, 237, 237, 239, 279], "ζ = 3/8*": [16, 16, 31, 106, 106, 134, 134, 147, 154, 154, 158, 181, 185, 185, 214, 219, 219, 237, 237, 239, 278], "ζ = 3/4*": [32, 32, 61, 94, 94, 138, 138, 147, 150, 154, 154, 175, 185, 185, 220, 220, 221, 237, 237, 238, 276], "ζ = 9/8*": [47, 47, 81, 81, 89, 135, 142, 142, 149, 154, 154, 172, 185, 185, 220, 220, 226, 236, 236, 238, 274], "ζ = 3/2": [58, 58, 71, 71, 107, 121, 143, 143, 149, 155, 155, 170, 185, 185, 221, 221, 229, 236, 236, 237, 274]}}, "density_of_states": {"bin_width_cm-1": 20, "percent_of_modes": [0, 0, 1, 2, 7, 11, 12, 12, 14, 9, 11, 8, 11, 2]}, "mean_frequency_cm-1": 168, "mean_frequency_by_element_cm-1": {"Ta": 134, "Ru": 194, "Sn": 163}, "debye_temperature_of_the_mean_frequency_K": 322, "widest_gap_cm-1": 0, "zero_point_energy_meV_per_atom": 31.2, "vibrational_free_energy_meV_per_atom": {"50 K": 31, "100 K": 28, "200 K": 10, "298 K": -18, "600 K": -149, "1000 K": -382}, "vibrational_entropy_J_per_K_mol_atoms": {"50 K": 2.4, "100 K": 9.9, "200 K": 23.3, "298 K": 32.4, "600 K": 49.3, "1000 K": 61.9}, "isochoric_heat_capacity_J_per_K_mol_atoms": {"50 K": 6.2, "100 K": 15.7, "200 K": 21.9, "298 K": 23.5, "600 K": 24.6, "1000 K": 24.8}, "isochoric_specific_heat_at_298_K_J_per_g_K": 0.182, "mean_on_site_force_constant_N_per_m": {"Ta": 207, "Ru": 236, "Sn": 206}, "rms_displacement_along_one_axis_at_298_K_Å": {"Ta": 0.056, "Ru": 0.054, "Sn": 0.061}, "rms_displacement_along_one_axis_at_0_K_Å": {"Ta": 0.028, "Ru": 0.031, "Sn": 0.032}, "rms_displacement_by_axis_at_298_K_Å": {"Ta": {"c": 0.057, "perpendicular to c": 0.056}, "Ru": {"c": 0.055, "perpendicular to c": 0.054}, "Sn": {"c": 0.062, "perpendicular to c": 0.06}}}, "structure": {"cell": {"a": 4.431, "c": 21.524}, "sites": [["Ta", "3a", 0, 0, 0], ["Ta", "3a", 0, 0, 0.4939], ["Ru", "3a", 0, 0, 0.1239], ["Ru", "3a", 0, 0, 0.6198], ["Ru", "3a", 0, 0, 0.8724], ["Sn", "3a", 0, 0, 0.254], ["Sn", "3a", 0, 0, 0.743]], "relaxed_in": "r²SCAN", "starting_structure": "a calculated one from the Open Quantum Materials Database"}, "ground_state": {"method": "r²SCAN", "program": "dft", "energy_above_hull_meV_per_atom": 0, "magnetic_order": "none"}, "notes_on_the_results": {"notes": ["The zone's boundary is listed only where a wave doubles the cell. The softest mode there has 42% of its kinetic energy on Ru, 35% on Ta and 23% on Sn, and moves the atoms mostly perpendicular to c.", "The spectrum has no gap wider than 6 cm⁻¹."]}, "run_times": {"this_property": ["r²SCAN single point (7 atoms, 512 k-points): 18 s on 4 vCPUs (AMD EPYC).", "r²SCAN single point, 49 runs: from 16 s (7 atoms, 512 k-points) to 43 s (14 atoms, 256 k-points) on 16 vCPUs (AMD EPYC), summing to 24 min.", "r²SCAN DFPT permittivity and Born charges with their ground state (7 atoms, 196 k-points, further k-points of its own for the field's response): 20 s on 16 vCPUs (AMD EPYC).", "phonopy, phonon spectrum and thermal properties from given force constants (7 atoms): 3 s on 4 vCPUs (AMD EPYC).", "phonopy, phonon density of states from given force constants (7 atoms): 2 s on 4 vCPUs (AMD EPYC).", "phonopy, phonon dispersion from given force constants (7 atoms): 2 s on 4 vCPUs (AMD EPYC).", "Together these used 6.5 vCPU-hours."]}}